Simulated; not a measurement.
{"formula": "Bi4(P2Se6)3", "space_group": "P-1", "property": "point defect", "of": {"defect": "Se vacancy", "site": ["Se", "2i", 0.1725, 0.7771, 0.3009]}, "method": {"name": "r²SCAN+rVV10 supercell at one k-point, searched from several starting structures in PBEsol, corrected for its size, and set against HSE06's band edges", "program": "VASP 6.6.1, with our DFT code for the band edges and the permittivity, and pydefect 0.10.1 for the correction", "known_error": "Seven anion vacancies' levels were 0.6 eV from measured ones on average; formation energies were 0.5 eV off for Schottky and Frenkel pairs, nearly all in halides, and a like calculation of neutral oxygen vacancies was 0.8 eV off."}, "notes": ["The remaining notes are on the crystal's structure and ground state.", "Without spin–orbit coupling, the gap in r²SCAN+rVV10 of a compound of Pb, Bi or Po can be far wider than the real one, as it is in PbTe and Bi₂Te₃.", "With spin–orbit coupling a gap in r²SCAN+rVV10 is usually too narrow, so it needn't be nearer the real one than the gap without."], "caution": "Some of these results are doubtful; see the notes after them.", "values": {"host_band_gap_eV": 2.04, "stable_charges": [0], "further_charges_may_be_stable": true, "transition_levels": [], "formation_energy_with_fermi_level_at_valence_band_top_eV": {"0": 0.46}, "formation_energy_with_fermi_level_in_mid_gap_eV": 0.46, "growth_for_these_energies": {"favours_the_defect": "most", "chemical_potentials_from_elements_at_0_K_eV": {"Se": -0.21}, "in_equilibrium_with": ["elemental P", "solid Bi₂Se₃ from the Materials Project"]}, "opposite_growth": {"chemical_potentials_from_elements_at_0_K_eV": {"Se": 0.0}, "in_equilibrium_with": ["elemental Se"], "adds_to_formation_energy_eV": 0.21}}, "structure": {"cell": {"a": 6.796, "b": 12.261, "c": 17.899, "alpha": 93.81, "beta": 90.43, "gamma": 91.58}, "sites": [["Bi", "2i", 0.0211, 0.1001, 0.1128], ["Bi", "2i", 0.0664, 0.4673, 0.8108], ["Bi", "2i", 0.4317, 0.9721, 0.3103], ["Bi", "2i", 0.4704, 0.6053, 0.6158], ["P", "2i", 0.0525, 0.1647, 0.7716], ["P", "2i", 0.0611, 0.4894, 0.4423], ["P", "2i", 0.0732, 0.8248, 0.113], ["P", "2i", 0.4278, 0.4131, 0.1512], ["P", "2i", 0.4308, 0.0792, 0.4872], ["P", "2i", 0.4523, 0.7468, 0.8197], ["Se", "2i", 0.1168, 0.9888, 0.7494], ["Se", "2i", 0.1203, 0.3179, 0.4193], ["Se", "2i", 0.1432, 0.6553, 0.0835], ["Se", "2i", 0.155, 0.3782, 0.0861], ["Se", "2i", 0.1593, 0.4362, 0.6271], ["Se", "2i", 0.1725, 0.7771, 0.3009], ["Se", "2i", 0.1651, 0.0294, 0.4216], ["Se", "2i", 0.1677, 0.1043, 0.9519], ["Se", "2i", 0.1986, 0.7008, 0.7463], ["Se", "2i", 0.3009, 0.1887, 0.244], ["Se", "2i", 0.3144, 0.2706, 0.779], ["Se", "2i", 0.3273, 0.9396, 0.114], ["Se", "2i", 0.3344, 0.5949, 0.446], ["Se", "2i", 0.3514, 0.8501, 0.5869], ["Se", "2i", 0.3552, 0.5102, 0.9203], ["Se", "2i", 0.3643, 0.1668, 0.5938], ["Se", "2i", 0.3753, 0.5095, 0.258], ["Se", "2i", 0.3886, 0.8322, 0.9267]], "relaxed_in": "r²SCAN+rVV10", "starting_structure": "a measured one from the Crystallography Open Database"}, "ground_state": {"method": "r²SCAN+rVV10", "program": "our DFT code", "energy_above_hull_meV_per_atom": 0, "magnetic_order": "none"}, "notes_on_the_results": {"notes": ["Charges from +2 to −2 were calculated, in a supercell of 112 atoms whose images lie 13.6 Å apart. There, at one mean-value k-point, away from Γ, VASP relaxed nine defect structures with PBEsol, and then, with r²SCAN+rVV10, the best at each charge that the defect held. A relaxation stops, often at its first step in the second functional, once it is predicted to gain under 4 meV more in the first or 8 meV in the second, and that gain is counted. One that runs out of steps may have up to 50 meV left. The size correction (after Kumagai and Oba) uses a static permittivity of 22 to 40 by axis. Of three sites it is on the one that is lowest at a charge of 0, by 0.06 and 0.14 eV in PBEsol. Its other charges were started only there, and on another site its levels may differ. Of the 18 sites that Se has, only three were calculated.", "Aligned by the mean electrostatic potential, HSE06's valence-band top lies 0.26 eV below r²SCAN+rVV10's, and its conduction-band bottom 0.15 eV above r²SCAN+rVV10's, whose gap is 1.63 eV with the supercell's settings. These values leave out spin–orbit coupling, which narrows the ground state's gap by 0.39 eV. Unless it is said below, a deep level stays put while those edges move, so its depth changes by that edge's shift.", "The defect seems to be neutral at every Fermi level, with no level in the gap.", "At a charge of 0, its nearest P (at first 2.16 Å away) moves about 0.35 Å inwards.", "These further numbers aren't settled. A state at a charge of +1 isn't counted, since a carrier is too loosely held for this method to be trusted on its energy. If it is counted, then by r²SCAN+rVV10's own states, at +1 and 0, (+1/0) lies 0.04 eV above the valence-band top. A carrier in a wide orbital is counted from its band edge there, and moves with it from r²SCAN to HSE06. The energy of so spread a hole depends on the cell. At its one k-point, the perfect crystal's highest filled level lies 0.02 eV below the valence-band top.", "A separate search, for the crystal's doping limits, found this defect lower, with a formation energy at the valence-band top of −0.22 eV at a charge of +2, 2.25 eV at −1 and 4.04 eV at −2, though perhaps on another site. So a stable charge or a level may be missing or wrong here.", "Another form of this crystal is 1 meV per atom lower, so this one may be unstable to a distortion that this supercell can't hold.", "The remaining notes are on the crystal's structure and ground state.", "The ground state's band edges weren't searched for again with spin–orbit coupling, so its gap with that may be too wide."]}, "run_times": {"this_property": ["Our DFT code, r²SCAN single point, 2 runs (56 atoms): 22 s (6 k-points) and 65 s (30 k-points) on 16 vCPUs (AMD EPYC).", "Our DFT code, r²SCAN single point with band energies, 4 runs (56 atoms): from 45 s (18 k-points, bands at 4 k-points) to 2.5 min (6 k-points, bands at 70 k-points) on 16 vCPUs (AMD EPYC), summing to 6.3 min.", "Our DFT code, HSE06 single point with band energies (56 atoms, 4 k-points, bands at 3 k-points): 31 min on 32 vCPUs (AMD EPYC).", "Our DFT code, r²SCAN DFPT Γ-point phonons, permittivity and Born charges with their ground state (56 atoms, 12 k-points, further k-points of its own for the field's response): 33 min on 16 vCPUs (AMD EPYC).", "pydefect, finite-size charge corrections, 7 runs: 2 to 4 s each on 4 vCPUs (AMD EPYC), summing to 17 s.", "Its runs, timed or not, include those on the perfect crystal, and any on an element, but not those behind its hull of competing phases."]}}